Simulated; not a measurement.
{"property": "hyperfine couplings of a paramagnetic defect, as ESR and ENDOR would see them", "host": "4H-SiC", "formula": "SiC", "defect": "Si on a site of C next to an interstitial H", "symbol": "Si_C–H_i", "charge": 0, "spin_S": "1/2", "lies_on": "the hexagonal site of C", "method": "Every coupling is calculated by DFT, and not measured, in the plane-wave PAW program VASP 6.6.1 (a patched build), with the tensors as in Szász, Hornos, Marsman and Gali (Phys. Rev. B 88, 075202). Each is under its method's name: the screened hybrid HSE06; DD-PBE0, an unscreened hybrid with a share of 1/ε∞ = 0.151 of exact exchange (with ε∞ from r²SCAN in our DFT code); the meta-GGA r²SCAN; or the GGA PBEsol. With less exact exchange a trapped carrier tends to spread further. The cell has 160 sites, on r²SCAN's lattice from our DFT code, with the Γ point alone, a cutoff of 400 eV and the PAW files C, H and Si_GW. The starting structure and the spin came from an earlier search over sites, shapes and spins, in r²SCAN and HSE06 in our DFT code. HSE06 relaxed it at that spin, aiming at forces under 0.05 eV/Å. Each method was then made self-consistent at that one structure and spin, from HSE06's orbitals. To show the one k-point's error, which is probably smaller in the hybrids, PBEsol was also run on a 2×2×2 Monkhorst–Pack mesh. The contact term includes VASP's perturbative term for the core's polarisation at C, which VASP finds with a GGA's potential in every method. It leaves out the frozen core's polarisation at Si. The calculation is scalar-relativistic, with no spin–orbit coupling, and so has no g shift and no orbital term. It has no vibrations either. Nuclear spins, moments and abundances are from EasySpin's table, after Stone (IAEA INDC(NDS)-0658 and 0650).", "lab_check": "For nuclei other than transition-metal guests' own, the method passed its check against 73 measured couplings of 45 centres: HSE06's median error in a coupling's size was 7%, with 65 within 30%. DD-PBE0's was 7%, r²SCAN's 10% and PBEsol's 19%. HSE06's median error in 16 measured quadrupole couplings' sizes was 8%, and 58 of 71 centres had the point group of their source's model. Signs weren't checked, and many of the measured values were read from abstracts or from others' tables. Another 8 measured centres have no finished calculation.", "known_error": "In tests in HSE06 on a few centres, the largest coupling of the atom with the most spin changed by up to 7% in a cell twice as large (5 centres, in SiC, AlN, Si₃N₄ and HfO₂), by up to 3% with a higher cutoff and finer grids (9 centres), and by under 1% when relaxed further (10). In the first two of those tests, weaker couplings changed by up to 11% and 6%. All of those were at the Γ point. For five more centres in smaller cells of InGaZnO₄, In₂O₃ and ZnO, three of them at a mean-value point, the higher cutoff and finer grids changed none by over 4%. In narrower gaps the spin reaches further, and the errors are larger: for Se⁺ in Si, in PBEsol, 512 sites on a mesh changed the nearest Si's coupling by about 20%, and a weaker one by over a factor of two. Each PAW file was tested on a few small radicals or free ions, against all-electron X2C in PySCF in the same functional, with the coupling's operator by our own code. Each isotope below has VASP's error in a for the worst test with s-like spin, and for the worst with pure p or d spin, whose a comes from polarisation alone, where there was such a test. Those errors are percentages of the all-electron HSE06 value, and a positive one lies on the side away from zero. With p or d spin, much of r²SCAN's and PBEsol's difference from HSE06 in a is this error in the core's treatment, so b and the atoms' spins compare the functionals more fairly. The field gradients weren't tested in that way. Quadrupole couplings of B, Zn, Ga, Ge and In may be somewhat off. Searching 61 defects again, with three times the random moves, found a lower state at 7 of their 183 stable charges (4%).", "definitions": "Couplings are for H = S·A·I, with the state's whole spin S, and include the sign of the isotope's magnetic moment. The isotropic part a is the contact term. The axial part b is half of the dipolar principal value of largest size, so an axial tensor has a + 2b along its axis and a − b across it. At g = 2, 28.0 MHz splits a line by 1 mT. Vzz is the electric field gradient's principal value of largest size, and η is |Vxx − Vyy|/|Vzz|. In the methods other than HSE06, b and Vzz are from the principal values whose axes lie nearest to HSE06's. An atom's spin is the net spin, in electrons, of all the space that is nearer to it than to any other atom, so a vacancy's is shared among its neighbours. The parts by angular momentum are those within its PAW sphere, which misses much of a diffuse orbital and can take in some of a neighbour's. Places are in Å from the defect's middle. They and the axes are in the Cartesian frame of the primitive cell below. A small v is a vacancy.", "notes": ["In the search this charge was never the lowest, at any Fermi level in the gap, so it would be seen only out of equilibrium, as after light or irradiation."], "structure_in_HSE06": {"in_words": "One H lies between the sites, with 2 Si at 1.66 to 1.84 Å. One Si lies on a 4-fold site of C, with 1 H at 1.66 Å and 4 Si at 2.15 to 2.19 Å. Those two atoms are 1.66 Å apart.", "atoms_as_element_x_y_z_spin": ["H 0.58 -0.34 -0.49 0.26", "Si -0.58 0.33 0.49 0.13", "Si -0.63 0.36 -1.69 0.10", "Si -0.63 -1.69 1.23 0.02", "Si 1.15 1.39 1.23 0.02", "Si 0.90 -2.29 -1.40 0.01", "Si 2.43 0.37 -1.40 0.01", "Si -2.38 1.37 1.20 0.14", "C 0.94 -2.39 0.51 0.01", "C 2.54 0.38 0.51 0.01", "C 0.94 1.30 -2.12 0.01", "C -0.65 -1.46 -2.12 0.01"]}, "spin_on_all_atoms_by_element": {"HSE06": {"C": 0.23, "H": 0.26, "Si": 0.52}, "DD-PBE0": {"C": 0.23, "H": 0.25, "Si": 0.52}, "r²SCAN": {"C": 0.23, "H": 0.25, "Si": 0.51}, "PBEsol": {"C": 0.25, "H": 0.23, "Si": 0.52}, "PBEsol on the mesh": {"C": 0.26, "H": 0.22, "Si": 0.52}}, "isotopes": {"¹H": {"I": "1/2", "γ/2π_MHz/T": 42.577, "natural_abundance_percent": 99.9885, "tests_on_radicals": {"with s-like spin": {"all_electron_a_in_HSE06_MHz": 1440, "VASP's_error_percent": {"HSE06": 0, "r²SCAN": 1, "PBEsol": 0}}}}, "²⁹Si": {"I": "1/2", "γ/2π_MHz/T": -8.465, "natural_abundance_percent": 4.6832, "tests_on_radicals": {"with s-like spin": {"all_electron_a_in_HSE06_MHz": -416, "VASP's_error_percent": {"HSE06": 1, "r²SCAN": -5, "PBEsol": 2}}, "with pure p spin": {"all_electron_a_in_HSE06_MHz": -145, "VASP's_error_percent": {"HSE06": 3, "r²SCAN": -15, "PBEsol": 8}}, "VASP's_error_in_b_in_HSE06_percent": -1}}, "¹³C": {"I": "1/2", "γ/2π_MHz/T": 10.708, "natural_abundance_percent": 1.07, "tests_on_radicals": {"with s-like spin": {"all_electron_a_in_HSE06_MHz": 288, "VASP's_error_percent": {"HSE06": 1, "r²SCAN": 9, "PBEsol": 5}}, "with pure p spin": {"all_electron_a_in_HSE06_MHz": 83.2, "VASP's_error_percent": {"HSE06": 5, "r²SCAN": 40, "PBEsol": 19}}, "VASP's_error_in_b_in_HSE06_percent": 3}}}, "about_the_shells": "No symmetry was imposed on the runs. The approximate point group has those of the crystal's operations that keep the nearby atoms within 0.07 Å (0.2 Å in a flexible network, if its bonds match), and the main spins and their couplings within 15%, in HSE06 or on a mesh if one was run. Spins and tensors are averaged over it, since the supercell and its k-point often have less symmetry than the defect. Where they split like nuclei by more than that, the group found is too low. A shell is the nuclei of one element that lie about as far from the defect's middle and whose principal values match within about 5% of the largest, by symmetry or by chance. Its values are their mean, and its place, neighbours and axis are those of one of them. Only the defect's own atoms, those with the most spin and the most strongly coupled are given, and none that lies nearly as close to the defect's image in the next cell. The values are for one frozen structure, whose spin can be gathered on fewer atoms than ESR finds. A real centre that hops or tunnels between like distortions shows their average, and one on another of the host's sites may differ.", "approximate_point_group": "Cs", "shells": [{"nucleus": "¹H", "count": 1, "role": "the defect's own and the one with the most spin in HSE06", "place_Å": "0.58 -0.34 -0.49", "neighbours": "2 Si at 1.66 to 1.84 Å", "spin_on_each_atom": {"HSE06": 0.256, "DD-PBE0": 0.247, "r²SCAN": 0.252, "PBEsol": 0.225, "PBEsol on the mesh": 0.224}, "spin_in_its_sphere_in_HSE06": {"s": 0.127, "p": 0.001}, "isotropic_a_MHz": {"HSE06": 495, "DD-PBE0": 471, "r²SCAN": 509, "PBEsol": 404, "PBEsol on the mesh": 410}, "axial_b_MHz": {"HSE06": 2.89, "DD-PBE0": 2.96, "r²SCAN": 3.3, "PBEsol": 3.11, "PBEsol on the mesh": 2.93}, "principal_values_in_HSE06_MHz": [500, 492, 491], "axis_of_b_in_HSE06": "-0.60 0.34 0.72"}, {"nucleus": "²⁹Si", "count": 1, "role": "the defect's own", "place_Å": "-0.58 0.34 0.49", "from_the_nearest_atom_with_the_most_spin_Å": 1.66, "neighbours": "1 H at 1.66 Å and 4 Si at 2.15 to 2.19 Å", "spin_on_each_atom": {"HSE06": 0.129, "DD-PBE0": 0.128, "r²SCAN": 0.124, "PBEsol": 0.126, "PBEsol on the mesh": 0.123}, "spin_in_its_sphere_in_HSE06": {"s": 0.004, "p": 0.025, "d": 0.036}, "isotropic_a_MHz": {"PBEsol": -49.3, "PBEsol on the mesh": -38.0}, "axial_b_MHz": {"HSE06": -11.0, "DD-PBE0": -10.8, "r²SCAN": -10.5, "PBEsol": -10.2, "PBEsol on the mesh": -10.0}, "principal_values_in_HSE06_MHz": [-53.6, -23.4, -18.1], "axis_of_b_in_HSE06": "-0.36 0.21 0.91"}, {"nucleus": "²⁹Si", "count": 1, "place_Å": "-2.38 1.37 1.20", "from_the_nearest_atom_with_the_most_spin_Å": 3.81, "neighbours": "3 C at 1.85 to 1.88 Å and 1 Si at 2.19 Å", "spin_on_each_atom": {"HSE06": 0.137, "DD-PBE0": 0.135, "r²SCAN": 0.138, "PBEsol": 0.127, "PBEsol on the mesh": 0.121}, "spin_in_its_sphere_in_HSE06": {"s": 0.016, "p": 0.067, "d": 0.005}, "isotropic_a_MHz": {"HSE06": -139, "DD-PBE0": -133, "r²SCAN": -146, "PBEsol": -122, "PBEsol on the mesh": -113}, "axial_b_MHz": {"HSE06": -23.1, "DD-PBE0": -22.7, "r²SCAN": -22.8, "PBEsol": -21.1, "PBEsol on the mesh": -20.1}, "principal_values_in_HSE06_MHz": [-186, -117, -116], "axis_of_b_in_HSE06": "0.83 -0.48 -0.29"}, {"nucleus": "²⁹Si", "count": 1, "place_Å": "-0.63 0.36 -1.69", "from_the_nearest_atom_with_the_most_spin_Å": 1.84, "neighbours": "1 H at 1.84 Å, 3 C at 1.87 to 1.88 Å and 1 Si at 2.18 Å", "spin_on_each_atom": {"HSE06": 0.104, "DD-PBE0": 0.099, "r²SCAN": 0.099, "PBEsol": 0.086, "PBEsol on the mesh": 0.088}, "spin_in_its_sphere_in_HSE06": {"s": 0.013, "p": 0.03, "d": 0.016}, "isotropic_a_MHz": {"HSE06": -118, "DD-PBE0": -113, "r²SCAN": -118, "PBEsol": -103, "PBEsol on the mesh": -92.2}, "axial_b_MHz": {"HSE06": -11.7, "DD-PBE0": -10.9, "r²SCAN": -10.9, "PBEsol": -8.81, "PBEsol on the mesh": -9.24}, "principal_values_in_HSE06_MHz": [-142, -109, -105], "axis_of_b_in_HSE06": "-0.21 0.12 0.97"}, {"nucleus": "¹³C", "count": 1, "place_Å": "-2.21 1.27 -2.12", "from_the_nearest_atom_with_the_most_spin_Å": 3.61, "neighbours": "4 Si at 1.87 to 1.89 Å", "spin_on_each_atom": {"HSE06": 0.044, "DD-PBE0": 0.043, "r²SCAN": 0.044, "PBEsol": 0.04, "PBEsol on the mesh": 0.041}, "spin_in_its_sphere_in_HSE06": {"s": 0.006, "p": 0.022}, "isotropic_a_MHz": {"HSE06": 40.6, "DD-PBE0": 40.0, "r²SCAN": 43.0, "PBEsol": 39.6, "PBEsol on the mesh": 36.8}, "core's_part_of_a_in_HSE06_MHz": -3.66, "axial_b_MHz": {"HSE06": 4.07, "DD-PBE0": 3.96, "r²SCAN": 4.18, "PBEsol": 3.55, "PBEsol on the mesh": 3.74}, "principal_values_in_HSE06_MHz": [48.8, 36.7, 36.4], "axis_of_b_in_HSE06": "0.63 -0.36 0.69"}, {"nucleus": "²⁹Si", "count": 2, "place_Å": "-0.63 -1.69 1.23", "from_the_nearest_atom_with_the_most_spin_Å": 2.5, "neighbours": "3 C at 1.87 Å and 1 Si at 2.15 Å", "spin_on_each_atom": {"HSE06": 0.015, "DD-PBE0": 0.015, "r²SCAN": 0.015, "PBEsol": 0.015, "PBEsol on the mesh": 0.016}, "spin_in_its_sphere_in_HSE06": {"s": 0.004, "p": 0.007}, "isotropic_a_MHz": {"HSE06": -29.6, "DD-PBE0": -28.9, "r²SCAN": -30.5, "PBEsol": -27.1, "PBEsol on the mesh": -30.7}, "axial_b_MHz": {"HSE06": -2.84, "DD-PBE0": -2.79, "r²SCAN": -2.9, "PBEsol": -2.59, "PBEsol on the mesh": -2.58}, "principal_values_in_HSE06_MHz": [-35.3, -27.0, -26.6], "axis_of_b_in_HSE06": "0.32 0.78 -0.53"}, {"nucleus": "¹³C", "count": 1, "place_Å": "-2.19 1.26 3.06", "from_the_nearest_atom_with_the_most_spin_Å": 4.78, "neighbours": "4 Si at 1.87 to 1.90 Å", "spin_on_each_atom": {"HSE06": 0.032, "DD-PBE0": 0.032, "r²SCAN": 0.033, "PBEsol": 0.033, "PBEsol on the mesh": 0.034}, "spin_in_its_sphere_in_HSE06": {"s": 0.003, "p": 0.014}, "isotropic_a_MHz": {"HSE06": 19.1, "DD-PBE0": 18.3, "r²SCAN": 21.6, "PBEsol": 16.4, "PBEsol on the mesh": 16.0}, "core's_part_of_a_in_HSE06_MHz": -2.59, "axial_b_MHz": {"HSE06": 2.98, "DD-PBE0": 3.01, "r²SCAN": 3.16, "PBEsol": 2.97, "PBEsol on the mesh": 3.15}, "principal_values_in_HSE06_MHz": [25.1, 16.2, 16.0], "axis_of_b_in_HSE06": "-0.47 0.27 0.84"}, {"nucleus": "²⁹Si", "count": 1, "place_Å": "-3.72 2.15 3.67", "from_the_nearest_atom_with_the_most_spin_Å": 6.48, "neighbours": "4 C at 1.87 to 1.89 Å", "spin_on_each_atom": {"HSE06": 0.012, "DD-PBE0": 0.013, "r²SCAN": 0.013, "PBEsol": 0.014, "PBEsol on the mesh": 0.013}, "spin_in_its_sphere_in_HSE06": {"s": 0.002, "p": 0.004, "d": 0.002}, "isotropic_a_MHz": {"HSE06": -19.2, "DD-PBE0": -19.5, "r²SCAN": -20.7, "PBEsol": -19.7, "PBEsol on the mesh": -15.0}, "axial_b_MHz": {"HSE06": -1.5, "DD-PBE0": -1.51, "r²SCAN": -1.63, "PBEsol": -1.48, "PBEsol on the mesh": -1.45}, "principal_values_in_HSE06_MHz": [-22.2, -17.9, -17.6], "axis_of_b_in_HSE06": "0.87 -0.50 0.02"}], "agreement_between_methods": {"about": "Each is against HSE06. The overlap is 1 − Σ|s − s′|/Σ(|s| + |s′|) over all atoms, and is 1 where their spins are the same. The counts and the mean are over the shells above that have a principal value of 5 MHz or more in HSE06, and the mean is of the changes' sizes, in the principal value whose axis lies nearest to that of HSE06's largest.", "DD-PBE0": {"overlap_of_the_atoms'_spins": 0.98, "shells_with_the_same_sign_of_a": "8 of 8", "same_strongest_shell": true, "mean_change_in_the_largest_principal_value_percent": 4}, "r²SCAN": {"overlap_of_the_atoms'_spins": 0.98, "shells_with_the_same_sign_of_a": "8 of 8", "same_strongest_shell": true, "mean_change_in_the_largest_principal_value_percent": 6}, "PBEsol": {"overlap_of_the_atoms'_spins": 0.93, "shells_with_the_same_sign_of_a": "8 of 8", "same_strongest_shell": true, "mean_change_in_the_largest_principal_value_percent": 12}}, "host_crystal": {"space_group": "P6_3mc", "primitive_cell_Å": ["3.0779 0.0000 0.0000", "-1.5390 2.6655 0.0000", "0.0000 0.0000 10.0772"], "supercell_matrix": [[0, 4, 0], [2, -1, -1], [-5, -2, 0]], "nearest_image_Å": 12.3}, "run_times": ["a rough start in PBEsol or PBEsol+U, an HSE06 relaxation, and the couplings in HSE06 and then in the three other methods, and in PBEsol on a mesh, in VASP (161 atoms): 3,632 s on 16 vCPUs (AMD EPYC)."]}